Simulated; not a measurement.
{"defect": "a vacancy of O", "place": "10.5 Å from the electrode's outer plane at interface 2, in the amorphous SiO₂", "stack": "amorphous SiO₂ between Pt(111) electrodes", "series": ["A vacancy of O, in a stack of amorphous SiO₂ between Pt(111) electrodes, by its depth", "A vacancy of O in the middle of the oxide, for amorphous SiO₂ between electrodes, by the electrode"], "model": "The clean cell has 189 atoms and an area of 101 Å², with sides of 10.0 and 10.0 Å. It repeats the electrode and the oxide with no vacuum, so it's a shorted capacitor with two interfaces, whose outer planes of metal are 21.1 Å apart. The electrode is 5 atomic planes of fcc Pt(111). It has r²SCAN's lattice. The oxide has its exact formula, with no further oxygen for the electrode. The learned potential PET-MAD melted the oxide and cooled it over 19 ps to its bulk's density, with springs that kept the electrode whole, the silica fully bonded and the layers from mixing. r²SCAN took the lowest of 2 such stacks, tried 28 local disturbances on it (none of the last round lowered it by over 0.06 eV), and relaxed its atoms and period. It is one model, and a real interface has many structures. A barrier comes from a straight line through the oxide's inner potentials, extended towards the metal, though in a glass they can bend. ", "method": "Plane-wave PAW DFT, with waves that fade out about a cutoff of 510 eV and end at 561, a shifted 2×2×1 k-mesh and 0.2 eV of Gaussian smearing, extrapolated to none. The meta-GGA r²SCAN and the screened hybrid HSE06 each relaxed all the atoms, and the meta-GGA LAK is a single point on r²SCAN's structures. Each functional's last run had a search for lower electronic states, and a free spin unless a note says otherwise. A hybrid gives the oxide the widest gap of these, and is the least suited to the metal. The learned potential PET-MAD relaxed 15 starts at this site. r²SCAN relaxed 4 of the resulting forms and the unrelaxed site, and then the lowest with its ions moved as for a higher and a lower charge. HSE06 began from r²SCAN's lowest, from any near rival of another charge, from the unrelaxed site, and with those moves if a level lay near the Fermi level. Before r²SCAN's lowest form was chosen, another learned potential relaxed 64 distortions of the best so far, which gave no new form to try. The lattice is the clean stack's. Every formation energy includes r²SCAN's step to a 4×4×1 mesh, which is +0.00 eV. The oxide's band edges are its bulk's in the same functional, lined up by the potential at its inner atoms. A glass's lie in the tails of its bands. The cell is neutral, so any charge on the defect comes from the electrodes, whose Fermi level sets it. Every value is for this cell's 9.9 × 10¹³ defects per cm², with no correction to a lone defect. Inside the oxide that density favours smaller charges, lowers a positive defect's levels and raises a negative one's. No value has vibrations or temperature.", "known_errors": "Against 10 measured barriers for electrons, in stacks with stoichiometric interfaces, HSE06 was 1.34 eV off on average (42% of their size), mostly too low. That failed our check, as it did no better between like cases than predicting no change. Against 8 measured barriers for electrons, in stacks with oxidised interfaces, HSE06 was 0.80 eV off on average (25% of their size), mostly too low. That failed our check, as it did no better between like cases than predicting no change. A defect's shift of the barrier had the measured sign in 9 of 9 cases in HSE06, as a median over sites, though 7 of those medians were under 0.1 eV. No formation energy or size of a shift was checked. Where this model's barriers differ from a real gate's, a defect inside the oxide can take another charge there, and its energy differs by about its charge times that. In r²SCAN, doubling the cell's area (at one k-point) lowered the formation energies of charged defects inside the oxide by 0.07 to 0.21 eV in HfO₂ (four cases, averaging 3.5% of their mean size) and by 0.4 to 0.5 eV in SiO₂ (three, 23%). It moved two in amorphous Al₂O₃ by −0.1 and +0.7 eV, the second of which had rebuilt the small cell's glass, and two at an interface by up to 0.06 eV. A harder search, from other random starts, agreed within 0.02 eV in 22 of 23 sampled cases, and lowered one O vacancy in a glass by 1.4 eV (23%). Both used only PET-MAD. Further starts from another learned potential lowered 5 of 50 cases by over 0.1 eV, by a median of 0.4 eV (19%) and up to 4.8, and the method says whether this case had those. No search annealed, so a lower form can still be missed, above all in a glass.", "notes": ["With a free spin HSE06 makes a false magnet of this electrode (0.54 μB on its average atom), so its values here have no spin.", "With a free spin LAK makes a false magnet of this electrode (0.50 μB on its average atom), so its values here have no spin."], "conventions": "A formation energy exchanges atoms with O₂ molecules. Edges and peaks count from the Fermi level, and the near atoms' places from the defect, with z rising through the oxide from interface 1 to 2. The barrier runs from the Fermi level to the oxide's conduction edge, and HSE06's is for its own relaxed stack. The bands' shift fades towards a far electrode because the two are shorted. A peak is one in the density of Kohn–Sham states on the oxide's atoms near the defect, between −5 and +2.8 eV, and isn't a charge transition level. An orbital of both spins that lay wholly on those atoms would count as two states. The defect's charge state counts from the clean site, and is inferred from the count of electrons, the spin and the electrode's gain of Bader electrons, where those agree. Other charge states are given if they were found within 0.7 eV in r²SCAN, or 0.35 in HSE06. The electrode's gain is a tenth to four fifths of the charge, since the oxide's polarisation offsets part of it, and its outer layer can take part. The energy of moving this site's O atom elsewhere is the vacancy's formation energy plus that of the O in its new place, in a separate cell with r²SCAN's structure, so the two don't interact. A negative scavenging energy means that the electrode's interior would take it. An O that is added at the interface often takes another's site and pushes that one along it or into the oxide, so its energy depends on this model's structure.", "the_site_in_the_clean_stack_in_r²SCAN": [{"atom": "O84", "bonds_angstrom": ["Si 1.64", "Si 1.65"], "bader_charge": -1.67}], "formation_energy_eV": {"HSE06": 5.7, "LAK": 5.69, "r²SCAN": 5.8}, "inferred_charge_state": {"HSE06": "0", "LAK": "0", "r²SCAN": "0"}, "scavenging_energies_eV": {"between the electrode's inner atoms": {"HSE06": 6.37, "LAK": 6.24, "r²SCAN": 6.55}}, "moving_its_O_to_the_nearer_interface_eV": {"HSE06": 4.57, "LAK": 4.55, "r²SCAN": 4.49}, "electron_barrier_of_the_clean_interface_eV": {"HSE06": 3.86, "LAK": 3.38, "r²SCAN": 3.69}, "agreement_of_the_functionals": {"formation_energy": "the same sign in all, with a spread of 0.11 eV, or 2% of its mean size"}, "relaxed_structure": {"HSE06": {"bonds_angstrom": {"Si144": {"O91": 1.61, "O131": 1.62, "O101": 1.65, "Si145": 2.43}, "Si145": {"O167": 1.62, "O122": 1.64, "O88": 1.64, "Si144": 2.43}}, "distances_across_the_vacancy_angstrom": {"Si144–Si145": {"now": 2.43, "clean": 2.87}}, "new_bonds_between_host_atoms_angstrom": {"Si144–Si145": 2.43}, "largest_move_of_a_host_atom_angstrom": {"within 5 Å": 0.36, "beyond": 0.22}, "near_atoms_angstrom": {"Si145": [0.5, 0.44, 1.25], "Si144": [-1.03, 0.83, -0.6], "O167": [1.99, 0.94, 0.84], "O91": [-1.5, -0.01, -1.9], "O88": [-0.58, 1.32, 2.12], "O131": [-0.51, 2.27, -1.09], "O122": [0.87, -0.69, 2.38], "O101": [-2.39, 1.09, 0.3], "Si127": [-2.08, 0.69, 1.83], "O90": [-2.07, -0.93, 1.84], "Si113": [3.3, 0.0, 0.64], "O117": [3.38, -0.59, -0.9], "O96": [1.11, 3.54, 0.54], "Si130": [-0.11, 3.72, -0.53], "Si115": [-2.85, -0.63, -2.52], "O177": [3.34, -1.12, 1.81], "Si158": [2.24, -1.24, 3.03]}}, "r²SCAN": {"bonds_angstrom": {"Si144": {"O91": 1.62, "O131": 1.62, "O101": 1.65, "Si145": 2.42}, "Si145": {"O167": 1.63, "O122": 1.64, "O88": 1.65, "Si144": 2.42}}, "distances_across_the_vacancy_angstrom": {"Si144–Si145": {"now": 2.42, "clean": 2.85}}, "new_bonds_between_host_atoms_angstrom": {"Si144–Si145": 2.42}, "largest_move_of_a_host_atom_angstrom": {"within 5 Å": 0.39, "beyond": 0.27}}}, "electrons": {"HSE06": {"oxide_edges_nearest_the_defect_in_the_clean_stack_eV": {"valence": -3.61, "conduction": 3.86}, "those_edges_as_the_layer_of_defects_shifts_them_eV": {"valence": -3.61, "conduction": 3.86}, "peaks_that_it_adds_in_that_gap": [{"eV": -2.38, "state": "filled", "states_on_the_near_atoms": 1.9, "mostly_on": ["Si144", "Si145", "O88"]}], "bader_electrons_gained_by_the_electrode": -0.01, "bader_charges": {"Si144": 2.52, "Si145": 2.5}, "their_changes_from_the_clean_stack": {"Si144": -0.81, "Si145": -0.82}, "shift_of_the_oxide's_bands_eV_by_distance_from_that_interface": {"4 Å": 0.0, "7 Å": 0.0, "11 Å": 0.0, "15 Å": 0.01, "17 Å": 0.0}}, "LAK": {"oxide_edges_nearest_the_defect_in_the_clean_stack_eV": {"valence": -2.93, "conduction": 3.29}, "those_edges_as_the_layer_of_defects_shifts_them_eV": {"valence": -2.93, "conduction": 3.29}, "peaks_that_it_adds_in_that_gap": [{"eV": -2.04, "state": "filled", "states_on_the_near_atoms": 1.9, "mostly_on": ["Si144", "Si145", "O88"]}], "bader_electrons_gained_by_the_electrode": -0.01, "bader_charges": {"Si144": 2.54, "Si145": 2.53}, "their_changes_from_the_clean_stack": {"Si144": -0.84, "Si145": -0.84}, "shift_of_the_oxide's_bands_eV_by_distance_from_that_interface": {"4 Å": 0.02, "7 Å": 0.0, "11 Å": -0.01, "15 Å": 0.0, "17 Å": 0.0}}, "r²SCAN": {"oxide_edges_nearest_the_defect_in_the_clean_stack_eV": {"valence": -2.77, "conduction": 3.59}, "those_edges_as_the_layer_of_defects_shifts_them_eV": {"valence": -2.77, "conduction": 3.59}, "peaks_that_it_adds_in_that_gap": [{"eV": -1.84, "state": "filled", "states_on_the_near_atoms": 1.9, "mostly_on": ["Si144", "Si145", "O88"]}], "bader_electrons_gained_by_the_electrode": 0.0, "bader_charges": {"Si144": 2.52, "Si145": 2.51}, "their_changes_from_the_clean_stack": {"Si144": -0.84, "Si145": -0.83}, "spin_on_the_near_atoms_muB": 0.0, "shift_of_the_oxide's_bands_eV_by_distance_from_that_interface": {"4 Å": 0.02, "7 Å": 0.0, "11 Å": -0.01, "15 Å": 0.0, "17 Å": 0.0}}}, "run_times": ["search of the defect's forms with the learned potential PET-MAD, 3 runs (188 to 190 atoms): 170 to 265 s each on 16 vCPUs (AMD EPYC, Intel Xeon).", "relaxation with r²SCAN, 23 runs (188 to 190 atoms): 81 to 2,141 s each on 16 vCPUs (AMD EPYC, Intel Xeon, Intel Xeon 6975P-C).", "single point with r²SCAN, 4 runs (188 to 190 atoms): 661 to 1,719 s each on 16 vCPUs (AMD EPYC, AMD EPYC 9R45, Intel Xeon 6975P-C).", "relaxations with a learned potential, and not DFT, 3 runs (188 to 190 atoms): 5 to 12 s each on one shared H100.", "single point with r²SCAN, 3 runs (188 to 190 atoms): 100 to 191 s each on 32 vCPUs (AMD EPYC, Intel Xeon).", "single point with HSE06, 2 runs (189 atoms): 50 to 254 s each on one H200.", "relaxation with HSE06 (189 atoms): 1,045 s on 32 vCPUs (Intel Xeon).", "single point with HSE06, 4 runs (188 to 190 atoms): 48 to 56 s each on one H100.", "relaxation with HSE06, 2 runs (188 atoms): 20 to 23 s each on one H100.", "single point with LAK, 4 runs (188 to 190 atoms): 237 to 2,340 s each on 16 vCPUs (AMD EPYC, AMD EPYC 9R45).", "survey of an interstitial's places with the learned potential PET-MAD, 2 runs (190 atoms): 88 to 112 s each on 16 vCPUs (AMD EPYC, Intel Xeon).", "single point with PBEsol, 2 runs (189 to 190 atoms): 384 to 429 s each on 16 vCPUs (AMD EPYC).", "single point with r²SCAN (190 atoms): 12 s on one H100.", "single point with LAK (190 atoms): 20 s on one H100.", "single point with PBEsol (190 atoms): 22 s on one H100.", "relaxation with r²SCAN (189 atoms): 16 s on one H100."]}